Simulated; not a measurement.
{"formula": "Ni2ZrIn", "space_group": "Pmma", "property": "relaxed structure and formation energy", "method": {"name": "r²SCAN", "program": "dft", "known_error": "On alloys and other crystals with few anions or none in our tests, it missed measured formation enthalpies by 0.05 eV per atom and volumes by 1.5% on average. Its competing phases and elements may have used any of our builds. Put on one zero, their energies agreed within 0.13 meV per atom in nine of ten, but about one magnetic run in fifty ended in another state."}, "notes": ["A learned potential took the relaxation's first steps, and DFT finished it. No distortion of lower symmetry was looked for, except any that an order of spins or orbitals brings, so the crystal may be unstable against one.", "The hull is built from a list of measured and predicted phases of these elements, in the same method. Most of those were relaxed by a learned potential and then loosely by DFT, which in a few left the potential's cell as it was.", "In our tests the cohesive energies of 22 transition metals missed by 0.4 eV per atom on average, and a compound carries its elements' errors in proportion.", "The states at the Fermi level are averaged over about 0.1 eV.", "A label such as Ni1 counts that element's sites, in the structure's order."], "structure": {"cell": {"a": 4.892, "b": 3.91, "c": 6.769}, "sites": [["Ni", "2a", 0, 0, 0], ["Ni", "2f", 0.25, 0.5, 0.1165], ["Zr", "2f", 0.25, 0.5, 0.7434], ["In", "2e", 0.25, 0, 0.3658]], "relaxed_in": "r²SCAN", "before_relaxation": {"source": "a calculated one from the Alexandria database", "space_group": "Pmma", "cell": {"a": 4.938, "b": 3.952, "c": 6.823}, "sites": [["Ni", "2a", 0, 0, 0], ["Ni", "2f", 0.25, 0.5, 0.1178], ["Zr", "2f", 0.25, 0.5, 0.7428], ["In", "2e", 0.25, 0, 0.3679]]}}, "values": {"formation_energy_eV_per_atom": -0.4, "energy_above_hull_meV_per_atom": 40, "cohesive_energy_eV_per_atom": 4.75, "band_gap_eV": 0.0, "states_at_fermi_level_per_eV_per_atom": 0.48, "unenhanced_sommerfeld_coefficient_mJ_per_K2_per_mol_of_atoms": 1.14, "density_g_per_cm3": 8.3, "volume_Å3_per_atom": 16.19, "magnetic_order": "none", "dimensions_of_bonding": 3, "is_polar": false, "nearest_neighbours_Å": {"Ni–Ni": 2.44, "Ni–Zr": 2.53, "Ni–In": 2.58}, "neighbours": {"Ni1": "6 Ni (4 at 2.44 and 2 at 2.45 Å), 2 In at 2.76 Å and 4 Zr at 2.89 Å", "Ni2": "4 Ni at 2.44 Å, 3 Zr (1 at 2.53 and 2 at 2.62 Å) and 2 In at 2.58 Å", "Zr": "7 Ni (1 at 2.53, 2 at 2.62 and 4 at 2.89 Å) and 6 In at 3.22 Å", "In": "4 Ni (2 at 2.58 and 2 at 2.76 Å), 2 In at 3.05 Å and 6 Zr at 3.22 Å"}, "shortest_distances_of_other_pairs_Å": {"Zr–Zr": 3.91}, "lowest_mixture_of_other_formulas": [{"formula": "ZrNiIn", "space_group": "Pmma", "share_of_atoms": 0.5, "formation_energy_eV_per_atom": -0.497, "structure_is_from": "Alexandria"}, {"formula": "ZrNi4In", "space_group": "F-43m", "share_of_atoms": 0.5, "formation_energy_eV_per_atom": -0.382, "structure_is_from": "the Materials Project"}], "energy_above_that_mixture_meV_per_atom": 40}, "notes_on_the_results": {"notes": ["The formation energy is relative to ferromagnetic fcc Ni, ω-Zr (lower in r²SCAN than its usual form) and tetragonal In.", "Another structure of this formula, one from the Materials Project in space group Fm-3m, lies 39 meV per atom below the crystal. That structure has a formation energy of −0.439 eV per atom and 15.4 Å³ per atom, and is listed with 4 atoms in its primitive cell. On its own mesh of k-points, that structure's gap is zero in r²SCAN. The Materials Project or the COD lists a sample in that space group.", "No lower state came from starting with parallel or opposed spins."]}, "run_times": {"relaxation_and_ground_state": ["The learned potential PET-OMat, first guess at the structure, which DFT may not use (8 atoms): 12 s on 4 vCPUs (AMD EPYC).", "r²SCAN single point, 10 runs (8 atoms): from 9 s (72 k-points, spin-polarised) to 34 s (252 k-points, spin-polarised, light settings) on 4 vCPUs (Intel Xeon), summing to 3.4 min.", "r²SCAN single point, 4 runs (16 atoms, spin-polarised, light settings): from 13 s (140 k-points) to 46 s (120 k-points) on 16 vCPUs (Intel Xeon), summing to 1.7 min.", "r²SCAN relaxation (8 atoms, 280 k-points, 6 steps): 29 s on 16 vCPUs (Intel Xeon).", "r²SCAN single point with band energies (8 atoms, 336 k-points, bands at 290 k-points): 12 s on 16 vCPUs (Intel Xeon).", "Together these used 53 vCPU-minutes."]}}